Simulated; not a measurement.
{"formula": "Ca5Bi2As2", "space_group": "Cmce", "property": "band gap", "method": {"name": "HSE06, without phonons or spin–orbit coupling, but for the values that name the coupling", "program": "dft", "known_error": "In our tests HSE06 closed several narrow gaps, of up to 0.3 eV, and an optical one of 0.75 eV. A zero can also be false where the real crystal has a lower symmetry."}, "values": {"band_gap_eV": 0.0, "band_gap_with_spin_orbit_eV": 0.0}, "structure": {"cell": {"a": 15.79, "b": 8.173, "c": 8.028}, "sites": [["Ca", "4a", 0, 0, 0], ["Ca", "16g", 0.1187, 0.1546, 0.3477], ["Bi", "8d", 0.2143, 0, 0], ["As", "8f", 0, 0.1545, 0.6564]], "relaxed_in": "r²SCAN+rVV10", "starting_structure": "a calculated one from the Alexandria database"}, "ground_state": {"method": "r²SCAN+rVV10", "program": "dft", "energy_above_hull_meV_per_atom": 44, "band_gap_eV": 0.0, "band_gap_with_spin_orbit_eV": 0.0, "magnetic_order": "none"}, "notes_on_the_results": {"notes": ["When HSE06 is made self-consistent with spin–orbit coupling, there is still no gap."]}, "run_times": {"this_property": ["HSE06 single point with band energies (18 atoms, 36 k-points, bands at 4 k-points): 90 s on 32 vCPUs (Intel Xeon).", "r²SCAN+SOC single point with band energies (18 atoms, 72 k-points, with a search for the band edges over many further k-points): 53 s on 16 vCPUs (Intel Xeon).", "HSE06+SOC single point with band energies (18 atoms, 36 k-points, bands at 1 k-point): 12 min on 16 vCPUs (Intel Xeon).", "r²SCAN single point (18 atoms, 16 k-points): 21 s on 4 vCPUs (Intel Xeon).", "r²SCAN single point (18 atoms, 200 k-points): 10 s on 16 vCPUs (AMD EPYC).", "r²SCAN single point with band energies (18 atoms, 90 k-points, bands at 100 k-points): 54 s on 16 vCPUs (Intel Xeon).", "Together these used 4.5 vCPU-hours."]}}